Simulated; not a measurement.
{"fragment": "CH3C(CH2)CH3", "formula": "C4H8", "face": "tetragonal WSi₂(112)", "about": "Part of a network of reactions for the thermal atomic layer deposition of WSi2 on itself. The slab was cut from the crystal at rev-vdW-DF2's lattice (a = 3.226, c = 7.858 Å), and is 8.4 Å thick, with its lowest 57% of atoms held and Si outermost. In rev-vdW-DF2 it had the lowest surface energy of 19 endings of 9 low-index faces that aren't polar, each in its smallest cell, at chemical potentials midway between those of the film's equilibria with its two neighbouring solids. In rev-vdW-DF2's tests of this slab with Cl, CO and an adatom, a finer k-mesh than the energies' moved an energy of adsorption by up to 0.005 eV (0.3%), a wider cell (where the site was the same) by 0.04 eV (2.4%), and more held layers by 0.09 eV (5.5%), where the percentages are of those energies' mean size. Its outer atoms shift off their symmetric places, in patterns that lie within 0.02 eV a cell of one another. The film is taken to be this form of the crystal, though it may grow in another, or be amorphous.", "method": "Plane-wave PAW DFT. rev-vdW-DF2 made the structures and vibrations, from starts that learned potentials proposed, and r²SCAN+rVV10, optB88-vdW and RPBE are single points on those structures. optB88-vdW is close kin to rev-vdW-DF2, so their agreement shows little, and RPBE has no dispersion, so it binds large fragments too weakly. A star marks what is adsorbed. Each fragment is alone in its cell on a clean face, where a film that grows is crowded and rough. Energies are electronic, with no zero-point energy unless they say so. The slab is W24Si60, with its lowest 48 atoms held, in a cell of 1.24 nm² by 25 Å, with a dipole correction. Its k-mesh is 2×2 shifted for structures and 3×3 for energies, which are extrapolated from a Gaussian smearing of 0.2 eV. Each energy had a search for lower electronic states. rev-vdW-DF2's also tested for a magnet, and the other methods have spin only where it found one. Free molecules and solids were relaxed in rev-vdW-DF2 too, in cells and meshes of their own, and each method has one cutoff for them and the slab. Atoms count as bonded within 1.22 times the sum of their covalent radii plus 0.1 Å, and hollows of different stacking aren't told apart. Wavenumbers are with the slab held still, so by the reduced mass the stretch of a bond to one of its atoms is too low, by up to about half where that atom is much the lighter.", "search": "The learned potential PET-MAD relaxed 112 starts, which were made by docking it at random sites. It then tried 64 changes to the lowest. Another learned potential relaxed 144 more starts. DFT relaxed 5 of the proposed structures.", "known_errors": ["Against 9 binding energies of H, O and small molecules on Ru, Rh and Ir, derived from measurements, the mean absolute error was 0.33 eV (29% of the mean size) in rev-vdW-DF2, 0.49 (43%) in r²SCAN+rVV10, 0.33 (29%) in optB88-vdW and 0.29 (25%) in RPBE. In rev-vdW-DF2, all of them were too strong. RPBE's error is mostly that of NH₃ and two alkanes, which it binds too weakly or not at all. In rev-vdW-DF2, 7 differences between them of over 0.2 eV (0.61 on average) were 25% off, and 100% had the right sign. So rev-vdW-DF2 missed our pass mark (0.2 eV and 25%, with differences under 50% off and 85% right in sign). Trends between faces are barely tested. No measured case had a halogen, a precursor or a large ligand, or was on Mo or a compound.", "A random 75 early fragments were searched again, about three times as hard and from another seed. In rev-vdW-DF2 that found a state over 0.1 eV lower (3% of a mean formation energy) in 6 of them, by at most 0.8 eV. The larger ones among them had had about 50 to 65 starts on PET-MAD, where later ones have 112."], "adsorption_energy_eV": {"reaction": "CH3C(CH2)CH3(g) → CH3C(CH2)CH3*", "rev-vdW-DF2": -1.26, "r²SCAN+rVV10": -1.43, "optB88-vdW": -1.26, "RPBE": -0.29, "range": "1.14 eV, 108% of their mean size (0.17 eV without RPBE)", "signs": "agree"}, "formation_energy_eV": {"reaction": "4 CH4(g) → CH3C(CH2)CH3* + 4 H2(g)", "rev-vdW-DF2": 2.04, "r²SCAN+rVV10": 2.28, "optB88-vdW": 2.01, "RPBE": 3.38, "range": "1.37 eV, 56% of their mean size (0.27 eV without RPBE)", "signs": "agree"}, "desorption": {"about": "Whole, by detailed balance with an ideal gas, assuming that every collision sticks with no barrier, on 15 sites a nm². It may react sooner. The adsorbate's atoms vibrate harmonically on a rigid slab, with imaginary modes and those under 50 cm⁻¹ raised to that, which understates the entropy of what is loosely bound.", "°C": [200, 300, 400], "rev-vdW-DF2_zero_point_change_on_adsorbing_eV": 0.04, "free_energy_of_adsorption_at_10_Pa_eV": {"rev-vdW-DF2": [0.11, 0.39, 0.67], "r²SCAN+rVV10": [-0.05, 0.22, 0.5], "optB88-vdW": [0.11, 0.39, 0.67]}, "log10_rate_constant_per_s": {"rev-vdW-DF2": [5.3, 7.4, 9.0], "r²SCAN+rVV10": [3.5, 6.0, 7.7], "optB88-vdW": [5.2, 7.4, 8.9], "range": [1.8, 1.4, 1.3]}, "unbound_at_this_structure_or_too_weakly_bound_for_a_rate_in": ["RPBE"]}, "in_rev-vdW-DF2": {"bonded": "C to 1 Si (×2)", "bonds_to_the_slab_Å": {"C1–Si(s)": [1.97], "C4–Si(s)": [1.94]}, "own_bonds_Å": {"C1–C4": 1.55, "C4–C5": 1.53, "C4–C9": 1.53}, "bader_charge_e": -1.14, "bader_charges_e": {"C1": -0.61, "C4": -0.55, "C5": 0.01, "C9": 0.02}, "work_function_eV": {"clean": 4.63, "with_it": 4.32}, "largest_move_of_a_slab_atom_Å": 0.54, "wavenumbers_cm-1": "85 98 146 227 236 246 276 347 389 445 585 652 798 927 931 984 1018 1059 1127 1163 1192 1343 1355 1370 1423 1428 1441 1446 2893 2905 2910 2969 2972 2973 2992 2999", "poses_and_their_eV_above_it_on_the_structures_mesh": [["C to 1 Si (×2)", 0.0], ["C to 1 Si (×2)", 0.03], ["C to 1 Si (×2)", 0.17], ["C to 1 Si", 0.47], ["C to 1 Si and 1 W; C to 1 Si", 0.5]], "structure_Å": "C1 0.00 0.00 1.41; H2 0.20 1.08 1.44; H3 -0.85 -0.20 2.09; C4 1.25 -0.81 1.83; C5 0.86 -2.06 2.62; H6 0.15 -2.69 2.06; H7 0.39 -1.77 3.57; H8 1.74 -2.68 2.85; C9 2.22 0.05 2.64; H10 1.74 0.37 3.59; H11 3.13 -0.52 2.90; H12 2.52 0.95 2.09; Si(s) -0.77 -0.47 -0.35; Si(s) 1.97 -1.26 0.08"}, "run_times": ["a search for a fragment's poses with the learned potential PET-MAD (96 atoms): 698 s on 16 vCPUs (Intel Xeon).", "relaxations with a learned potential, and not DFT (96 atoms): 28 s on one shared H100.", "rev-vdW-DF2 relaxation of a slab, 6 runs (84 to 96 atoms): 26 to 218 s each on 16 vCPUs (AMD EPYC, Intel Xeon).", "rev-vdW-DF2 single point on a slab, with a search for lower electronic states, 3 runs (84 to 96 atoms): 16 to 244 s each on 16 vCPUs (AMD EPYC).", "r²SCAN+rVV10 single point on a slab, with a search for lower electronic states, 2 runs (84 to 96 atoms): 82 to 158 s each on 16 vCPUs (AMD EPYC, Intel Xeon).", "optB88-vdW single point on a slab, with a search for lower electronic states, 2 runs (84 to 96 atoms): 29 to 36 s each on 16 vCPUs (AMD EPYC).", "RPBE single point on a slab, with a search for lower electronic states, 2 runs (84 to 96 atoms): 19 to 61 s each on 16 vCPUs (AMD EPYC, Intel Xeon).", "rev-vdW-DF2 force constants of an adsorbate by finite differences in the DFT code, 2 runs (96 atoms): 387 to 647 s each on 16 vCPUs (AMD EPYC, Intel Xeon)."]}